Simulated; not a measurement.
{"formula": "BaZn2(PO4)2", "space_group": "P2_1/c", "property": "point defect", "of": {"defect": "interstitial Ba"}, "method": {"name": "r²SCAN supercell at one k-point, searched from several starting structures in PBEsol, relaxed in VASP, given its energies by single points in our DFT code, corrected for its size, and set against HSE06's band edges", "program": "VASP 6.6.1 for the supercells' structures, with our DFT code for their energies, our DFT code for the band edges and the permittivity, and pydefect 0.10.1 for the correction", "known_error": "This sort of defect wasn't checked systematically, but donors' levels deeper than 0.1 eV were 0.4 eV from measured ones on average, and anion vacancies' 0.6 eV; formation energies were 0.5 eV off for Schottky and Frenkel pairs, nearly all in halides, and a like calculation of neutral oxygen vacancies was 0.8 eV off. All those tests but the oxygen vacancies' had VASP's energies for the supercells, and not our DFT code's. The cells weren't relaxed again in our DFT code, which would usually change the energies only slightly. A capture's relaxation and emission peak are more sensitive to that."}, "notes": ["Charges from +2 to 0 were calculated, in a supercell of 104 atoms whose images lie 12.4 Å apart. There, at one mean-value k-point, away from Γ, VASP relaxed six defect structures with PBEsol, and then, with r²SCAN, the best at each charge that the defect held. A relaxation stops, often at its first step in the second functional, once it is predicted to gain under 4 meV more in the first or 8 meV in the second, and that gain is counted. One that runs out of steps may have up to 50 meV left. The size correction (after Kumagai and Oba) uses a static permittivity of 6.7 to 7.2 by axis.", "Only its likeliest places were calculated, so a lower one may have been missed. Only the nearest neighbours are listed, so longer bonds may be left out. HSE06 often makes so wide a gap too narrow, by a few tenths of an eV or, in the widest, by over 2 eV, so levels may lie further from one edge or both than is given, and one just inside the true gap may be missed. The edges' error also passes into the formation energies of charged states, and of those with a shallow or localised carrier.", "The remaining notes are on the crystal's structure and ground state.", "The gap in r²SCAN is typically 20 to 30% too narrow, by our tests."], "caution": "Some of these results are doubtful; see the notes after them.", "structure": {"cell": {"a": 8.594, "b": 9.773, "c": 9.141, "beta": 91.41}, "sites": [["Ba", "4e", 0.2466, 0.0843, 0.1041], ["Zn", "4e", 0.085, 0.6814, 0.0586], ["Zn", "4e", 0.4271, 0.0745, 0.7102], ["P", "4e", 0.0578, 0.0888, 0.742], ["P", "4e", 0.4528, 0.7029, 0.0734], ["O", "4e", 0.0058, 0.0513, 0.3076], ["O", "4e", 0.045, 0.6328, 0.6294], ["O", "4e", 0.0521, 0.1921, 0.6159], ["O", "4e", 0.226, 0.0799, 0.8042], ["O", "4e", 0.297, 0.6528, 0.0096], ["O", "4e", 0.4216, 0.1933, 0.5443], ["O", "4e", 0.4446, 0.6462, 0.6237], ["O", "4e", 0.4947, 0.1111, 0.2962]], "relaxed_in": "r²SCAN", "starting_structure": "a measured one from the Crystallography Open Database"}, "values": {"host_band_gap_eV": 6.11, "stable_charges": [2, 1, 0], "further_charges_may_be_stable": true, "transition_levels": [{"charges": "+2/+1", "above_valence_band_eV": 4.22, "below_conduction_band_eV": 1.9, "kind": "electron localised at the defect"}, {"charges": "+1/0", "above_valence_band_eV": null, "below_conduction_band_eV": null}], "formation_energy_with_fermi_level_at_valence_band_top_eV": {"+2": -5.07, "+1": -0.85, "0": null}, "formation_energy_with_fermi_level_in_mid_gap_eV": 1.05, "growth_for_these_energies": {"favours_the_defect": "most", "chemical_potentials_from_elements_at_0_K_eV": {"Ba": -4.18}, "in_equilibrium_with": ["elemental Zn", "solid Ba₃(PO₄)₂ from the Materials Project"]}, "opposite_growth": {"chemical_potentials_from_elements_at_0_K_eV": {"Ba": -7.48}, "in_equilibrium_with": ["O₂ gas at 1000 K and 1 bar", "solid Zn₂P₂O₇ from the Materials Project"], "adds_to_formation_energy_eV": 3.3}, "unpaired_electrons": {"+2": 0, "+1": 1}, "capture_of_a_carrier": {"charge_before": 1, "captures": "hole", "zero_phonon_line_eV": 4.22, "relaxation_energy_eV": 2.37, "mean_phonon_energy_meV": null, "huang_rhys_factor": null, "classical_barrier_to_nonradiative_capture_eV": null, "emission_peak_if_radiative_eV": 1.85, "emission_width_at_300_K_eV": 0.9}}, "ground_state": {"method": "r²SCAN", "program": "our DFT code", "energy_above_hull_meV_per_atom": 0, "magnetic_order": "none"}, "notes_on_the_results": {"notes": ["Aligned by the mean electrostatic potential, HSE06's valence-band top lies 0.90 eV below r²SCAN's, and its conduction-band bottom 0.41 eV above r²SCAN's, whose gap is 4.81 eV with the supercell's settings. Unless it is said below, a deep level stays put while those edges move, so its depth changes by that edge's shift.", "The formation energies and levels are from single points in our DFT code with r²SCAN, at the same k-point, on the structures that VASP relaxed: the perfect cell's and the defect's at a charge of +2, and also as the trapped electron distorts it. The elements' energies are our DFT code's too, as the chemical potentials are. The structures, the spins, the orbitals that decide which states count, the band masses and the relaxation that follows a capture are VASP's. So are r²SCAN's own gap and band edges above, and the energy by which the perfect crystal traps a carrier, which therefore compares only roughly with the energies here.", "At the level (+2/+1) the electron is localised on a single Zn (one with 4 O neighbours). Its energy is taken from the orbital that it fills, in the distorted cell with that orbital empty, since r²SCAN would spread it out, and moves with the conduction-band bottom from r²SCAN to HSE06. The level (+1/0) isn't given: a further electron may well be held like the one before it, but this method can't show how deeply. It isn't known whether the defect can turn negative.", "At a charge of +2, it has 10 O at 2.61 to 3.15 Å, 2 P at 3.06 to 3.09 Å and 2 Zn at 3.16 Å. At a charge of +1 the defect has the localised electron. 58% of its orbital is on one Zn, with 16% in all on two O nearby. The Zn's 4 bonds to O, of 1.85 to 2.02 Å, lengthen by between 0.15 and 1.89 Å. The Zn moves 1.56 Å relative to those neighbours.", "From its element at 0 K, whatever else that would form, it costs 4.18 eV less.", "At a charge of +1 the defect can capture a hole from the valence-band top, which frees 4.22 eV. The atoms then rearrange, by 15.0 amu^½ Å in mass-weighted distance, and give 2.37 eV to phonons, so the emission peaks at 1.85 eV. Of that relaxation, 0.37 eV is the correction for the cell's size, mostly for the ions' polarisation beyond it. The motion and its forces are only those within the cell. An atom moves by 1.5 Å or more, so that distance is too long if a like site lies nearer. By the forces that set off that motion, the phonons' mean energy is 40 meV, and so the Huang–Rhys factor is 59. That makes the band 0.72 eV wide at half its height in the cold, and 0.90 eV at 300 K. The two states' parabolas cross 0.36 eV up, which is the classical barrier to capture without light. Any error in HSE06's gap passes into these energies. One pair of parabolas doesn't describe so long a move, so the phonons' energy, the Huang–Rhys factor and the barrier can't be trusted. The hole is taken from its band's edge, though by this method it first traps itself in this crystal, by 0.96 eV, which would lower the zero-phonon line by as much. In our tests in GaN, this method's emission peaks were 0.15 to 0.9 eV too low.", "These numbers aren't settled, and are only for information. With the Fermi level at the valence-band top, the formation energy came out at 5.12 eV or less at a charge of 0. A bound isn't a run's energy, but that of the next charge with a weakly bound carrier added.", "O₂ is taken as no richer than at 1000 K and 1 bar, and all else is at 0 K. With the Fermi level less than 2.53 eV above the valence-band top its energy is below zero, so it would form until it had pushed the Fermi level back."]}, "run_times": {"this_property": ["Our DFT code, r²SCAN single point (52 atoms, 16 k-points): 14 s on 16 vCPUs (AMD EPYC).", "Our DFT code, r²SCAN single point, 3 runs (1 k-point): from 42 s (105 atoms, charged cell) to 1.8 min (104 atoms) on 4 vCPUs (Intel Xeon), summing to 3.3 min.", "Our DFT code, HSE06 single point (52 atoms, 8 k-points): 2.9 min on 32 vCPUs (AMD EPYC).", "Our DFT code, r²SCAN single point with band energies (52 atoms, 36 k-points, bands at 4 k-points): 22 s on 16 vCPUs (AMD EPYC).", "Our DFT code, r²SCAN single point with band energies (52 atoms, 36 k-points, bands at 12 k-points): 2.1 min on 4 vCPUs (Intel Xeon).", "Our DFT code, r²SCAN DFPT Γ-point phonons, permittivity and Born charges with their ground state (52 atoms, 16 k-points, further k-points of its own for the field's response): 4.6 min on 16 vCPUs (AMD EPYC).", "pydefect, finite-size charge corrections, 14 runs: 2 to 4 s each on 4 vCPUs (AMD EPYC), summing to 40 s.", "Its runs, timed or not, include those on the perfect crystal, and any on an element, but not those behind its hull of competing phases."]}}